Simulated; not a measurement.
{"formula": "WFePd6", "space_group": "P4/mmm", "property": "magnetic ground state among collinear orders", "method": {"name": "r²SCAN", "program": "dft", "known_error": "On metals of V to Ni other than oxides and halides in our tests, it told rightly whether a magnet has a net moment or is an antiferromagnet in 82 of 96, made strong magnets' net moments 14% too large on average, and gave moments to 13 of 22 that have no magnetic order. Its competing phases and elements may have used any of our builds. Put on one zero, their energies agreed within 0.13 meV per atom in nine of ten, but about one magnetic run in fifty ended in another state."}, "notes": ["The moments are spins alone, and a site's is that within a sphere whose radius is about 0.4 of its atom's shortest bond.", "A label such as Pd3 counts that element's sites, in the structure's order.", "The values with spin–orbit coupling rest on a further run, with no atom moved and the spins started along c. All the others leave it out.", "r²SCAN puts the magnetic metals Cr, Fe and Co too low in energy beside many of their compounds, so one that has been made can seem unstable, most of all where that element is among its competing phases.", "Plain r²SCAN's moments in the antiferromagnetic metals that we tested were about right where the measured ones are large, but 1 to 2 μB too high where those are about 2 μB or less. Plain r²SCAN also gives moments, small or large, to many metals that have no magnetic order."], "caution": "Some of these results are doubtful; see the notes after them.", "values": {"magnetic_order": "antiferromagnetic", "kind_of_order_is_decided_in_this_method": true, "net_moment_μB_per_formula_unit": 0.0, "site_moments_μB": {"W": [0.14, -0.14], "Fe": [3.48, -3.48], "Pd3": [0.03, -0.03, 0.0]}, "with_spin_orbit": {"sizes_of_spin_moments_μB": {"Fe": 3.49}}, "without_it_on_the_same_k_points": {"sizes_of_spin_moments_μB": {"Fe": 3.49}}, "list_of_orders_from_another_structure_or_filling": [{"order": "the ground state's order (spins opposed in half of the Fe–Fe pairs at 3.89 Å and none at 7.74 Å)", "energy_meV_per_magnetic_atom": -69}, {"order": "spins opposed in half of the Fe–Fe pairs at 3.89 Å and half at 7.74 Å", "energy_meV_per_magnetic_atom": -67}, {"order": "spins opposed in half of the Fe–Fe pairs at 3.89 Å and all at 7.74 Å", "energy_meV_per_magnetic_atom": -64}, {"order": "parallel spins", "energy_meV_per_magnetic_atom": 0}, {"order": "spins opposed in all of the Fe–Fe pairs at 3.89 Å and none at 7.74 Å", "energy_meV_per_magnetic_atom": 25}]}, "structure": {"cell": {"a": 3.884, "c": 7.778}, "sites": [["W", "1a", 0, 0, 0], ["Fe", "1b", 0, 0, 0.5], ["Pd", "1c", 0.5, 0.5, 0], ["Pd", "1d", 0.5, 0.5, 0.5], ["Pd", "4i", 0, 0.5, 0.2454]], "relaxed_in": "r²SCAN", "starting_structure": "a calculated one from the Alexandria database"}, "ground_state": {"method": "r²SCAN", "program": "dft", "energy_above_hull_meV_per_atom": 59}, "notes_on_the_results": {"notes": ["By their coarse meshes of k-points, the list's energies can be several meV off.", "The runs in the list of orders had another structure, spin state or filling of the orbitals than the ground state, so their energies don't measure the coupling of its spins.", "Spins are opposed in half of the Fe–Fe pairs at 3.88 Å and in all at 5.49 Å. The spins form alternating (100) layers, 3.9 Å apart.", "This is the lowest state found from eight collinear starts. The list's distances and energies, per Fe, are from rougher runs with fewer k-points, on the structure to which parallel spins first relaxed. With the two compared states relaxed and with the full k-points, this state lies 40 meV per Fe below parallel spins. The list leaves out further states, from +23 up.", "Parallel spins gain 37 meV per Fe by a distortion that changes the crystal's symmetry, to which an opposed order led, and the comparison allows for that.", "In its magnetic order, a distortion strains the crystal by up to 0.6%, which is averaged out in the structure that is given."]}}